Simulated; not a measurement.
{"formula": "CaEuBr4", "space_group": "P2/m", "property": "relaxed structure and formation energy", "method": {"name": "r²SCAN+rVV10", "program": "dft", "known_error": "On layered crystals in our tests, it missed measured formation enthalpies by 0.08 eV per atom and volumes by 1.9% on average. Its competing phases and elements may have used any of our builds. Put on one zero, their energies agreed within 0.13 meV per atom in nine of ten, but about one magnetic run in fifty ended in another state."}, "notes": ["A learned potential took the relaxation's first steps, and DFT finished it. No distortion of lower symmetry was looked for, except any that an order of spins or orbitals brings, so the crystal may be unstable against one.", "The hull is built from a list of measured and predicted phases of these elements, in the same method. Most of those were relaxed by a learned potential and then loosely by DFT, which in a few left the potential's cell as it was.", "A label such as Br1 counts that element's sites, in the structure's order.", "r²SCAN can make the volume of a compound of divalent Eu 5% too small.", "r²SCAN+rVV10 can choose the wrong magnetic order, or give one to a crystal that really has none."], "caution": "Some of these results are doubtful; see the notes after them.", "structure": {"cell": {"a": 6.631, "b": 4.355, "c": 7.569, "beta": 112.23}, "sites": [["Ca", "1a", 0, 0, 0], ["Eu", "1f", 0, 0.5, 0.5], ["Br", "2m", 0.2543, 0, 0.7629], ["Br", "2n", 0.252, 0.5, 0.2399]], "relaxed_in": "r²SCAN+rVV10", "before_relaxation": {"source": "a calculated one from the Alexandria database", "space_group": "P2/m", "cell": {"a": 7.275, "b": 4.405, "c": 7.656, "beta": 110.79}, "sites": [["Ca", "1a", 0, 0, 0], ["Eu", "1f", 0, 0.5, 0.5], ["Br", "2m", 0.2321, 0, 0.7562], ["Br", "2n", 0.2283, 0.5, 0.2338]]}}, "values": {"formation_energy_eV_per_atom": -2.279, "energy_above_hull_meV_per_atom": 35, "cohesive_energy_eV_per_atom": 4.04, "band_gap_eV": 1.2, "gap_is_direct": true, "least_direct_gap_eV": 1.2, "density_g_per_cm3": 4.2, "volume_Å3_per_atom": 33.72, "magnetic_order": "ferromagnetic", "kind_of_order_is_decided_in_this_method": false, "net_moment_μB_per_formula_unit": 7.0, "dimensions_of_bonding": 2, "is_polar": false, "nearest_neighbours_Å": {"Ca–Br": 2.89, "Eu–Br": 3.0}, "neighbours": {"Ca": "6 Br (2 at 2.89 and 4 at 2.92 Å) [CaBr₆ octahedron, angles 84 to 96°]", "Eu": "6 Br (4 at 3.00 and 2 at 3.03 Å) [EuBr₆ octahedron, angles 83 to 97°]", "Br1": "1 Ca at 2.89 Å and 2 Eu at 3.00 Å", "Br2": "2 Ca at 2.92 Å and 1 Eu at 3.03 Å"}, "lowest_mixture_of_other_formulas": [{"formula": "EuBr2", "space_group": "P4/n", "share_of_atoms": 0.5, "formation_energy_eV_per_atom": -2.329, "structure_is_from": "the Materials Project"}, {"formula": "CaBr2", "space_group": "R-3m", "share_of_atoms": 0.5, "formation_energy_eV_per_atom": -2.298, "structure_is_from": "Alexandria"}], "energy_above_that_mixture_meV_per_atom": 35}, "notes_on_the_results": {"notes": ["Through its 6 Br, Ca shares edges with 2 Ca and 4 Eu. Through its 6 Br, Eu shares edges with 4 Ca and 2 Eu.", "The strongest bonds, judged by their lengths, form layers, and the shortest contact between those is Br–Br at 3.83 Å.", "The formation energy is relative to fcc Ca, distorted bcc Eu (antiferromagnetic in r²SCAN+rVV10) and solid Br₂.", "The CaBr₂ in the mixture lies 7 meV per atom below a measured form, which is in space group Pnnm (COD 4031227).", "Another structure of this formula, one from OQMD in space group P2/m too, lies 3 meV per atom above the crystal, which counts as a tie, and has nearly the same volume.", "The magnetic order is undecided, since the lowest states are too close to rank with confidence.", "The gap depends on the order: in r²SCAN+rVV10 and on the same k-points, another state, with opposed spins and no net moment, has a gap that is 0.11 eV wider.", "The band gap is direct, at Γ. Both edges of the gap belong to the majority spin. The valence bands are as high at the zone-boundary point k = (0.5, 0, 0), to within 0.01 eV. r²SCAN puts europium's filled 4f states too high, so the real gap may be much wider than r²SCAN's. Here k is in the reciprocal axes of the conventional cell."]}, "run_times": {"relaxation_and_ground_state": ["The learned potential PET-OMat, first guess at the structure, which DFT may not use (6 atoms): 8 s on 4 vCPUs (Intel Xeon).", "r²SCAN+rVV10 single point, 15 runs (spin-polarised): from 10 s (6 atoms, 48 k-points, light settings) to 26 s (6 atoms, 120 k-points, light settings) on 4 vCPUs (Intel Xeon), summing to 4.7 min.", "r²SCAN+rVV10 single point, 5 runs (spin-polarised, light settings): from 6 s (6 atoms, 140 k-points) to 13 s (24 atoms, 12 k-points) on 16 vCPUs (Intel Xeon), summing to 49 s.", "r²SCAN+rVV10 relaxation, 6 runs (spin-polarised): from 5 s (6 atoms, 48 k-points, 2 steps) to 53 s (24 atoms, 72 k-points, 3 steps) on 16 vCPUs (Intel Xeon), summing to 1.9 min.", "r²SCAN+rVV10 single point with band energies, 3 runs (6 atoms, 288 k-points, spin-polarised): from 11 s (bands at 11 k-points) to 16 s (bands at 121 k-points) on 16 vCPUs (Intel Xeon), summing to 40 s.", "Together these used 74 vCPU-minutes."]}}